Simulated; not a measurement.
{"formula": "SrZnSn(PO4)2", "space_group": "P-1", "property": "point defect", "of": {"defect": "O vacancy", "site": ["O", "2i", 0.1704, 0.4918, 0.3937]}, "method": {"name": "HSE06 supercell at one k-point, with the atoms held where r²SCAN left them after a search in PBEsol, and corrected for its size", "program": "VASP 6.6.1, with our DFT code for the band gap and the permittivities, and pydefect 0.10.1 for the correction", "known_error": "Seven anion vacancies' levels were 0.5 eV from measured ones on average."}, "notes": ["VASP then ran HSE06 on three of the defect's structures and on the perfect cell, with the atoms held. Those are the states that were stable in r²SCAN or might become so, and the hybrid hasn't tested any other charge. The valence-band top is the perfect cell's highest level, moved by r²SCAN's step from its k-point to the true top, and the gap of 4.5 eV is HSE06's by our DFT code. These values leave out spin–orbit coupling, which hardly changes the ground state's gap.", "Only the nearest neighbours are listed, so longer bonds may be left out.", "The remaining notes are on the crystal's structure and ground state.", "The gap in r²SCAN is typically 20 to 30% too narrow, by our tests."], "caution": "Some of these results are doubtful; see the notes after them.", "structure": {"cell": {"a": 5.343, "b": 8.291, "c": 9.474, "alpha": 109.89, "beta": 106.34, "gamma": 93.36}, "sites": [["Sr", "2i", 0.1144, 0.2622, 0.5089], ["Zn", "2i", 0.399, 0.6959, 0.8895], ["Sn", "2i", 0.0083, 0.8383, 0.1144], ["P", "2i", 0.1807, 0.5184, 0.245], ["P", "2i", 0.4513, 0.9776, 0.7365], ["O", "2i", 0.0516, 0.6052, 0.9014], ["O", "2i", 0.1328, 0.7083, 0.2697], ["O", "2i", 0.1704, 0.4918, 0.3937], ["O", "2i", 0.2441, 0.0419, 0.6331], ["O", "2i", 0.3048, 0.8215, 0.7501], ["O", "2i", 0.3061, 0.0676, 0.3169], ["O", "2i", 0.4473, 0.4982, 0.2125], ["O", "2i", 0.4055, 0.8735, 0.0958]], "relaxed_in": "r²SCAN", "starting_structure": "a calculated one from the Alexandria database"}, "values": {"host_band_gap_eV": 4.52, "stable_charges": [2, 0], "further_charges_may_be_stable": true, "transition_levels": [{"charges": "+2/0", "above_valence_band_eV": 1.99, "below_conduction_band_eV": 2.54}]}, "ground_state": {"method": "r²SCAN", "program": "our DFT code", "energy_above_hull_meV_per_atom": 38, "magnetic_order": "none"}, "notes_on_the_results": {"notes": ["Charges from +2 to 0 were calculated, in a supercell of 52 atoms whose images lie 9.5 Å apart. There, at one mean-value k-point, away from Γ, VASP relaxed eight defect structures with PBEsol, and then, with r²SCAN, the best at each charge that the defect held. A relaxation stops, often at its first step in the second functional, once it is predicted to gain under 4 meV more in the first or 8 meV in the second, and that gain is counted. One that runs out of steps may have up to 50 meV left. The size correction (after Kumagai and Oba) uses a static permittivity of 6.6 to 11.1 by axis. Of three sites it is on the one that is lowest at a charge of +2, by 1.39 and 1.76 eV in PBEsol. Its other charges were started only there, and on another site its levels may differ. Of the eight sites that O has, only three were calculated.", "As the Fermi level rises through the gap, the defect's charge goes from +2 to 0. (+2/0) lies 1.99 eV above the valence-band top and 2.54 eV below the conduction-band bottom. It takes more than one electron at once (negative U), and there the charge +1 lies 0.71 eV higher. No negative state was found to be stable in the gap.", "Counting from the valence-band top, the study from r²SCAN's energies, in the same gap, has (+2/0) at 1.87 eV.", "At a charge of +2, one P atom nearby moves 1.2 Å away from the site, and then has 4 O at 1.51 to 1.65 Å. At a charge of 0, its nearest P (at first 1.51 Å away) moves about 0.2 Å inwards.", "At a charge of 0 at least one starting structure didn't settle, or rearranged the whole cell, and is left out. No run was made at a negative charge, since the search stops where PBEsol shows no level of the defect's own for more electrons, so such a state isn't ruled out.", "HSE06 often makes so wide a gap too narrow, by a few tenths of an eV or, in the widest, by over 2 eV, so levels may lie further from one edge or both than is given, and one just inside the true gap may be missed."]}, "run_times": {"this_property": ["Our DFT code, r²SCAN single point (26 atoms, 36 k-points): 8 s on 16 vCPUs (Intel Xeon).", "Our DFT code, HSE06 single point with band energies (26 atoms, 16 k-points, bands at 2 k-points): 76 s on 16 vCPUs (AMD EPYC).", "Our DFT code, r²SCAN single point with band energies (26 atoms, 54 k-points, bands at 4 k-points): 6 s on 16 vCPUs (AMD EPYC).", "Our DFT code, r²SCAN DFPT Γ-point phonons, permittivity and Born charges with their ground state (26 atoms, 36 k-points, further k-points of its own for the field's response): 1.9 min on 16 vCPUs (Intel Xeon).", "pydefect, finite-size charge corrections, 10 runs: 2 to 4 s each on 4 vCPUs, summing to 23 s.", "Its runs, timed or not, include those on the perfect crystal, and the semilocal search for the defect's structures."]}}